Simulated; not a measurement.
{"formula": "BaRhP", "space_group": "P2_13", "property": "relaxed structure and formation energy", "method": {"name": "r²SCAN", "program": "dft", "known_error": "On compounds other than oxides and halides in our tests, it missed measured formation enthalpies by 0.06 eV per atom and volumes by 1.6% on average. Its competing phases and elements may have used any of our builds. Put on one zero, their energies agreed within 0.13 meV per atom in nine of ten, but about one magnetic run in fifty ended in another state."}, "notes": ["A learned potential took the relaxation's first steps, and DFT finished it. No distortion of lower symmetry was looked for, except any that an order of spins or orbitals brings, so the crystal may be unstable against one.", "The hull is built from a list of measured and predicted phases of these elements, in the same method. Most of those were relaxed by a learned potential and then loosely by DFT, which in a few left the potential's cell as it was.", "In our tests the cohesive energies of 22 transition metals missed by 0.4 eV per atom on average, and a compound carries its elements' errors in proportion.", "The states at the Fermi level are averaged over about 0.1 eV.", "The formation energy is relative to bcc Ba, fcc Rh and black P (measured enthalpies usually start from red P or else from white P, which lies higher)."], "values": {"formation_energy_eV_per_atom": -1.132, "energy_above_hull_meV_per_atom": 0, "cohesive_energy_eV_per_atom": 4.75, "band_gap_eV": 0.0, "states_at_fermi_level_per_eV_per_atom": 0.27, "unenhanced_sommerfeld_coefficient_mJ_per_K2_per_mol_of_atoms": 0.65, "density_g_per_cm3": 6.56, "volume_Å3_per_atom": 22.88, "magnetic_order": "none", "dimensions_of_bonding": 3, "is_polar": false, "nearest_neighbours_Å": {"Rh–P": 2.33, "Ba–Rh": 3.05}, "neighbours": {"Ba": "4 Rh (1 at 3.05 and 3 at 3.38 Å) and 4 P (1 at 3.22 and 3 at 3.40 Å) [3 more P at 3.68 Å]", "Rh": "3 P at 2.33 Å and 4 Ba (1 at 3.05 and 3 at 3.38 Å) [RhP₃ trigonal plane]", "P": "3 Rh at 2.33 Å and 4 Ba (1 at 3.22 and 3 at 3.40 Å)"}, "shortest_distances_of_other_pairs_Å": {"Ba–Ba": 3.98}, "lowest_mixture_of_other_formulas": [{"formula": "BaRh2P2", "space_group": "I4/mmm", "share_of_atoms": 0.417, "formation_energy_eV_per_atom": -1.1, "structure_is_from": "the Materials Project"}, {"formula": "Ba3P2", "space_group": "I-42d", "share_of_atoms": 0.298, "formation_energy_eV_per_atom": -1.243, "structure_is_from": "the Materials Project"}, {"formula": "Ba3Rh7P2", "space_group": "R-3m", "share_of_atoms": 0.286, "formation_energy_eV_per_atom": -0.637, "structure_is_by_analogy": true}], "energy_above_that_mixture_meV_per_atom": -122}, "structure": {"cell": {"a": 6.5}, "sites": [["Ba", "4a", 0.1187, 0.1187, 0.1187], ["Rh", "4a", 0.8475, 0.8475, 0.8475], ["P", "4a", 0.4044, 0.4044, 0.4044]], "relaxed_in": "r²SCAN", "before_relaxation": {"source": "a calculated one, made by putting other elements into a structure from the Materials Project or the Crystallography Open Database and relaxing it with the learned potential PET-OMat", "space_group": "P2_13", "cell": {"a": 6.545}, "sites": [["Ba", "4a", 0.1219, 0.1219, 0.1219], ["Rh", "4a", 0.8479, 0.8479, 0.8479], ["P", "4a", 0.4046, 0.4046, 0.4046]]}}, "notes_on_the_results": {"notes": ["Through its 4 P, Ba shares edges with 3 Rh, and corners with 12 Ba (Ba–P–Ba 72 to 137°) and 6 Rh. Through its 3 P, Rh shares edges with 3 Ba, and corners with 6 Ba and 6 Rh (Rh–P–Rh 119°).", "Another structure of this formula, one built by analogy with a form of BaPdP, in space group Cmce, lies 4 meV per atom above the crystal, which counts as a tie, and its volume is about 7% larger.", "The relaxed crystal is itself among the listed phases, one built by analogy with a form of BaIrP.", "No lower state came from starting with parallel spins.", "It has no gap, as the valence and conduction bands overlap, by at least 0.66 eV."]}, "run_times": {"relaxation_and_ground_state": ["The learned potential PET-MAD, first guess at the structure, which DFT may not use (12 atoms): 12 s on 4 vCPUs (AMD EPYC).", "r²SCAN single point, 5 runs (12 atoms): from 9 s (32 k-points, spin-polarised) to 19 s (432 k-points) on 4 vCPUs, summing to 68 s.", "r²SCAN relaxation (12 atoms, 128 k-points, 5 steps): 24 s on 4 vCPUs (AMD EPYC).", "r²SCAN single point with band energies, 2 runs (12 atoms, 250 k-points): 11 s (bands at 58 k-points) and 16 s (bands at 164 k-points) on 16 vCPUs (AMD EPYC).", "r²SCAN single point with band energies, 2 runs (12 atoms, 250 k-points): 17 s (bands at 10 k-points) and 21 s (bands at 24 k-points) on 4 vCPUs.", "Together these used 17 vCPU-minutes."]}}